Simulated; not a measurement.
{"formula": "Ti3O3N2", "space_group": "Cmcm", "property": "self-trapping of a carrier as a small polaron", "of": {"carrier": "electron"}, "method": {"name": "r²SCAN supercell at one k-point, searched from several distortions in PBEsol, with the carrier's self-interaction avoided by taking its energy from an orbital of the distorted, neutral cell and its forces from a run with a twentieth of it", "program": "VASP 6.6.1, with our DFT code for the permittivities", "known_error": "In 34 cases in oxides and halides, of which only three were free holes, it agreed with measurement on whether a carrier traps itself."}, "notes": ["A starting distortion around a single atom was calculated for Ti, and for no other element.", "Only a few of the crystal's bonds and sites were distorted, so a trap elsewhere isn't ruled out.", "The remaining notes are on the crystal's structure and ground state.", "The gap in r²SCAN is typically 20 to 30% too narrow, by our tests."], "caution": "Some of these results are doubtful; see the notes after them.", "values": {"trapping_energy_eV": 0.0}, "structure": {"cell": {"a": 3.814, "b": 9.749, "c": 9.833}, "sites": [["Ti", "4c", 0, 0.1992, 0.25], ["Ti", "8f", 0, 0.1433, 0.5528], ["O", "4c", 0, 0.7511, 0.25], ["O", "8f", 0, 0.0449, 0.118], ["N", "8f", 0, 0.3071, 0.0772]], "relaxed_in": "r²SCAN", "starting_structure": "a calculated one from the Materials Project"}, "ground_state": {"method": "r²SCAN", "program": "our DFT code", "energy_above_hull_meV_per_atom": 14, "magnetic_order": "none"}, "notes_on_the_results": {"notes": ["The supercell has 80 atoms, and its images lie 9.7 Å apart. In that cell, at one mean-value k-point, away from Γ, VASP relaxed three starting distortions with PBEsol, in which none bound the electron, and then the likeliest of them with r²SCAN. In r²SCAN, at that k-point, the undistorted cell's lowest empty orbital is 95% on Ti, counting only what lies within spheres about the atoms, which would miss much of it if it is s-like.", "No self-trapped electron was found. From the likeliest starting structure it spread too far to count as localised in both functionals, even when the forces that it exerts on the atoms were artificially increased. So the trapping energy is given as 0. A large polaron, wider than the cell, isn't ruled out.", "Another form of this crystal is 4 meV per atom lower, so this one may be unstable to a distortion that this supercell can't hold."]}, "run_times": {"this_property": ["Our DFT code, r²SCAN single point (16 atoms, 48 k-points): 15 s on 4 vCPUs (Intel Xeon).", "Our DFT code, r²SCAN DFPT Γ-point phonons, permittivity and Born charges with their ground state (16 atoms, 80 k-points, further k-points of its own for the field's response): 36 s on 16 vCPUs (AMD EPYC).", "pydefect, finite-size charge corrections, 4 runs: 2 to 4 s each on 4 vCPUs (AMD EPYC), summing to 12 s."]}}